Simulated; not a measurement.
{"formula": "CuMgInTe3", "space_group": "Cm", "property": "Pockels effect", "method": {"name": "r²SCAN perturbation theory for χ⁽²⁾, the Raman tensors and the Born charges, and r²SCAN+rVV10 finite displacements for the vibrations at Γ, in a clamped cell at 0 K and at low optical frequency", "program": "The DFT code, with our own scripts for combining those by Veithen, Gonze and Ghosez's formula", "known_error": "In our tests on three crystals whose gaps in r²SCAN are under 1.5 eV, CdSe's r was 0.9 times the measured one, GaAs's 1.4 times, and CuCl's had the wrong sign."}, "notes": ["r is in Voigt's notation, with x along a, y along b and z normal to both. Symmetry gives the entries that aren't listed, and all change sign in the inverted crystal.", "Each largest value is over all polarisations of the light and directions of the field. The field's sense, which isn't given, is the one that makes r positive, and its parts' signs follow that.", "A field E changes the refractive index n by −n³rE/2.", "Copper's filled 3d levels lie too high in r²SCAN, which often makes the gap far too narrow, so the electrons' response may be several times too large.", "The electrons' and the ions' parts are given for the six largest entries only.", "The values leave out spin–orbit coupling.", "The remaining notes are on the crystal's structure and ground state.", "r²SCAN+rVV10 puts Cu's and Ag's filled d levels too high, so such a compound's gap is typically 0.6 to 1.1 eV too narrow, and can close.", "With spin–orbit coupling a gap in r²SCAN+rVV10 is usually too narrow, so it needn't be nearer the real one than the gap without."], "structure": {"cell": {"a": 14.748, "b": 4.443, "c": 6.277, "beta": 115.18}, "sites": [["Cu", "2a", 0, 0, 0], ["Mg", "2a", 0.3384, 0, 0.3245], ["In", "2a", 0.6631, 0, 0.6373], ["Te", "2a", 0.1572, 0, 0.9131], ["Te", "2a", 0.4985, 0, 0.2042], ["Te", "2a", 0.8448, 0, 0.5957]], "relaxed_in": "r²SCAN+rVV10", "starting_structure": "a calculated one, made by putting other elements into a structure from the Materials Project or the Crystallography Open Database and relaxing it with the learned potential PET-OMat"}, "values": {"largest_r_pm_per_V": 9.17, "largest_n3r_pm_per_V": 224, "largest_n3r_over_the_permittivity_along_the_field_pm_per_V": 20.6, "of_the_largest_r": {"light_polarised": "at θ = 60° from z and φ = 115° from x", "field": "at θ = 59° from z and φ = 115° from x", "electrons_part_pm_per_V": 8.16, "ions_part_pm_per_V": 1.01, "clamped_permittivity_along_the_field": 10.9, "vibrations_that_give_most": [{"frequency_cm-1": 49, "part_pm_per_V": 0.6, "kinetic_energy": "65% on Te and 25% on In"}, {"frequency_cm-1": 150, "part_pm_per_V": -0.39, "kinetic_energy": "54% on Te and 46% on In"}]}, "r_pm_per_V": {"r23": -5.84, "r42": -5.67, "r11": -4.69, "r21": 4.63, "r62": 4.57, "r31": 3.82, "r53": 3.81, "r33": 1.45, "r13": -0.83, "r51": -0.58}, "electrons_parts_pm_per_V": {"r23": -5.18, "r42": -5.01, "r11": -4.72, "r21": 4.39, "r62": 4.33, "r31": 2.97}, "ions_parts_pm_per_V": {"r23": -0.66, "r42": -0.66, "r11": 0.04, "r21": 0.23, "r62": 0.24, "r31": 0.85}, "refractive_indices_for_light_polarised": {"along b": 2.884, "at θ = 89° from z and φ = 180° from x": 2.906, "at θ = 1° from z and φ = 0° from x": 2.934}}, "ground_state": {"method": "r²SCAN+rVV10", "program": "dft", "energy_above_hull_meV_per_atom": 27, "magnetic_order": "none"}, "notes_on_the_results": {"notes": ["The electrons' response keeps r²SCAN's own gap, which is about 0.9 eV on its k-mesh, though a mesh can miss the band edges. The cell is clamped, as above its acoustic resonances, so the part that a piezoelectric strain adds is left out.", "The product n³r is largest for about the same light and field as r.", "The ratio of n³r to the clamped permittivity along the field is largest for about the same light and field as r."]}, "run_times": {"this_property": ["r²SCAN DFPT Raman tensors and χ⁽²⁾ with their ground state (6 atoms, 100 k-points, 567-point k-mesh for the density and further k-points of its own for the field's response): 10 min on 16 vCPUs (AMD EPYC).", "r²SCAN+rVV10 finite-difference Γ-point phonons with their ground state (6 atoms, 135 k-points): 85 s on 16 vCPUs (AMD EPYC).", "r²SCAN DFPT permittivity and Born charges with their ground state (6 atoms, 135 k-points, further k-points of its own for the field's response): 55 s on 16 vCPUs (AMD EPYC).", "Together these used 3.3 vCPU-hours."]}}